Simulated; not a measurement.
{"subject": "A step of wet etching: the Sc–N bond of Sc(OH)₂(H₂O)–NHSc(OH)₂(H₂O), attacked in water by OH⁻, with 3 further water molecules", "context": "The cluster is a free molecule that stands for one site of ScN, with no lattice to hold it. A metal starts with at most four neighbours here, fewer than it has in many solids, and so may react far more easily than its film. Its levels include its uptake of water, which is taken to be fast, so they aren't like for like with a nonmetal's. It can take up only the case's own few waters, which it shares with any second metal, so it may still have too few. The etchant is met in TMAH, KOH and ammonia baths. Clusters and etchants are crossed systematically, so this needn't be a workable etch, and one step's rate isn't a film's etch rate.", "cluster_smiles": "[OH][Sc]([OH])(<-[OH2])[NH:2][Sc:1]([OH])([OH])<-[OH2]", "etchant_smiles": "[OH-:3]", "numbered_atoms": "1 is the centre, 2 leaves it, and 3 or an atom like it attacks. Protons on N, O, S and halogens are free to move, so the names are of the starting forms.", "total_charge": -1, "method": {"search": "A learned potential (OrbMol-v2), with a correction for the solvent that we fitted to DFT, searched at random for the complexes, intermediates and saddles, with protons passing directly or by way of the other molecules. It kept only paths on which the named etchant breaks the named bond, though a water may bind the centre too, and which leave the cluster's other bonds whole. So an attack by another of the molecules, on another bond or on a capping group may be faster. It also left out structures with a further bridge to a metal, which can be much lower. Most of that search ran on a quicker network that we taught to copy the potential, which then refined the lowest. A second search tried more of the waters on each metal, and other ways of sharing them and their protons, at the minima and saddles of the likelier paths, and a third did so again at those that then seemed to decide the barrier. DFT converged those that seemed clearly lower, and ωB97M-V chose among them. B3LYP-D4 binds each of a metal's ligands about 10 kJ/mol more weakly than ωB97M-V. That, and its liking for H₃O⁺, were then allowed for in choosing those forms, the paths and the side wells. All structures are closed shells, so no path by way of radicals, or of the solid's own electrons and holes, was searched.", "structures_and_vibrations": "B3LYP-D4 in PySCF, in a C-PCM continuum of water with SMD's radii (but at least 2 Å for metals), then converged the lowest candidates, followed each saddle downhill to both its ends by relaxations in short steps, and gave the vibrations, by differences of its forces. Its basis is def2-SVP on H to F, and def2-TZVP on heavier atoms without the main groups' f functions, with diffuse functions on N, chalcogens and halogens. Every structure, vibration and energy here is from DFT or beyond. ", "energies": "Final energies are single points by PySCF, in the def2-TZVPD basis with density fitting, in SMD's continuum of water at 25 °C, with SMD18's radii for Br and I and at least 2 Å for each metal. Elements past Kr have def2's scalar-relativistic core potentials, and there is no other relativity, no spin–orbit coupling and no counterpoise correction. The second continuum is C-PCM, with 1.2 times the van der Waals radii (1.32 Å for H, and at least 2.4 Å for metals) and no surface tensions. The values in a vacuum are on the same structures. There most ions with two or more negative charges don't bind their last electrons, which only the basis holds in. CCSD(T) is a composite estimate of its basis limit in a vacuum, with ωB97M-V's solvation energy added: Hartree–Fock in quadruple zeta, MP2's correlation extrapolated from triple and quadruple zeta (both by PySCF), and Psi4's DLPNO-CCSD(T) less its local MP2 in triple zeta, with its normal cut-offs, but for a tight one on pairs and looser ones on triples. The bases are jun-cc-pV(n+d)Z for H, B to F and Al to Cl, cc-pwCVnZ for the d block, and aug-cc-pwCVnZ less its highest diffuse shell for the heavier p block, with core potentials from Cu on. The d block's outer cores and the heavier p block's d shells are correlated, and other cores are frozen. On 14 small reactions of ours, the local approximation was 0.014 eV (0.6% of their mean size) from canonical CCSD(T) on average, and at most 0.04 eV (3%), and bound every complex a little too weakly.", "charges_and_bond_orders": "Charges, Wiberg's bond orders (both in intrinsic atomic orbitals) and frontier levels are ωB97M-V's in SMD. Atoms are numbered by their lines in that point's own structure, and angles are in degrees.", "free_energies": "A free energy adds to each method's energy the zero-point and thermal terms of a rigid rotor and harmonic oscillator, with Grimme's free-rotor entropy for soft modes, at 1 mol/L. Each state is the lowest arrangement that was found for it, with no symmetry number or entropy of conformers, so values are for one bond. Changes of conformer and of hydrogen bonds, the moves of protons away from an intermediate's centre or within the reactants' and products' complexes, and a metal's uptake of water are all taken to be fast.", "barriers_and_rates": "The barrier is the largest rise in free energy along the path, from the separate reactants, their complex, or any intermediate that is reached before that rise's top. B3LYP-D4, with estimated thermal terms, judges which minima off the path are so reached. But where such a minimum seemed deep enough to raise the barrier, and its way in lay within about 30 kJ/mol of that top, ωB97M-V at 25 °C settles it for all methods. Every method's barrier is along the path that is lowest by ωB97M-V, which needn't be its own lowest. Rates are Eyring's, with no tunnelling or recrossing. The continuum is that of pure water at 25 °C at every temperature, which is a rough stand-in for a hot or concentrated bath, and its own entropy is counted in the energy. Bringing molecules together costs a gas's entropy here, so a barrier from the separate reactants probably grows too fast with temperature, by roughly 15 kJ/mol in 100 K, and these rates give no reliable activation energy."}, "known_errors": "These calculations missed their check against measurements, in every method. On 31 measured rates of molecules in water, ωB97M-V's barriers are 13 kJ/mol (17%) off on average, which is over a hundredfold in rate. It orders 49 of 53 clearly different pairs of molecules' rates rightly, but its differences are about as far off as the measured ones are large. Against 19 etch rates of Si, Ge and their compounds, each taken as one site's barrier, it's 27 kJ/mol (30%) off, and orders only 16 of 21 clear pairs rightly, so it doesn't predict selectivities. Its 22 activation energies are 30 kJ/mol (51%) too low on average. No molecule tested an oxidation, fluoride's attack on Si, or any bond of Si or Ge but Si–O, and nothing tested HfO₂, ZrO₂, a low-k film or any III–V compound but AlN. For metals, ωB97M-V's barriers are 15 kJ/mol (29%) too low on average for eight exchanges on dissolved Al and Ga. Against nine etch rates of metals' oxides they are 44 (54%) too low, and order only 8 of 14 clear pairs rightly. Water's own path also runs in such a bath, so a barrier above water's doesn't mean that this etchant slows the step. In our own tests, three new searches in place of the one, with an earlier and less thorough way of following them up, moved 102 barriers by 4 kJ/mol (6%) on average, 13 of them by over 10, and by at most 26. Converging and vibrating the structures again in a triple-zeta basis on every atom moved 21 smaller cases' barriers by 1.2 kJ/mol (1.4%) on average, and by at most 4. The forces leave out the grid's response. Adding it, on a finer grid, moved 34 structures' free energies by 0.3 kJ/mol on average (0.4% of a typical barrier), and by at most 3.", "separate_reactants": {"about": "The zero of every level is the cluster alone at 1 mol/L, and the etchant together with its waters at 1 mol/L, each in the continuum. The cluster's form has NH₂(Sc)(Sc) and OH(Sc) in place of the named form's NH(Sc)(Sc) and OH₂(Sc), since none was found that is clearly lower by ωB97M-V. Its metal has taken up no more water there, so the other levels include any that it then binds.", "cluster": {"centre": "Sc6", "centre's_charge": 1.43, "centre's_neighbours": [{"atoms": "Sc6–N5", "group": "NH₂(Sc), which leaves", "length_ang": 2.185, "bond_order": 0.46, "charge": -1.04, "hydrogen_bonds_accepted": 0}, {"atoms": "Sc6–O7", "group": "OH", "length_ang": 1.953, "bond_order": 0.78, "charge": -0.93, "hydrogen_bonds_accepted": 0, "angle_from_the_leaving_atom": 105}, {"atoms": "Sc6–O8", "group": "OH", "length_ang": 2.018, "bond_order": 0.6, "charge": -0.88, "hydrogen_bonds_accepted": 1, "angle_from_the_leaving_atom": 102}, {"atoms": "Sc6–O9", "group": "OH", "length_ang": 1.95, "bond_order": 0.81, "charge": -0.91, "hydrogen_bonds_accepted": 0, "angle_from_the_leaving_atom": 110}], "highest_filled_eV": -10.562, "lowest_empty_eV": 0.489}, "etchant_with_its_waters": {"molecules": "OH⁻ + 3 H₂O", "highest_filled_eV": -9.85}}, "mechanism": "hydrolysis, in which the metal's uptake of water isn't counted as a step of its own", "lowest_path_found": [{"point": "the reactants' complex", "molecules": "Sc₂H₁₄NO₉⁻ + H₂O", "free_energy_at_25_C_kJ_per_mol": {"ωB97M-V": -81.9, "PBE0-D3(BJ)": -58.0, "r²SCAN-D4": -77.0, "LC-ωPBE-D3(BJ)": -64.9, "ωB97M-V in C-PCM": -106.7}, "energy_without_thermal_terms_by_ωB97M-V_kJ_per_mol": -180.1, "centre": "Sc6", "centre's_charge": 1.31, "centre's_neighbours": [{"atoms": "Sc6–N5", "group": "NH₂(Sc), which leaves", "length_ang": 2.226, "bond_order": 0.44, "charge": -1.01, "hydrogen_bonds_accepted": 0}, {"atoms": "Sc6–O7", "group": "OH", "length_ang": 2.073, "bond_order": 0.56, "charge": -0.94, "hydrogen_bonds_accepted": 1, "angle_from_the_leaving_atom": 92}, {"atoms": "Sc6–O8", "group": "OH", "length_ang": 2.003, "bond_order": 0.73, "charge": -0.94, "hydrogen_bonds_accepted": 0, "angle_from_the_leaving_atom": 101}, {"atoms": "Sc6–O9", "group": "OH", "length_ang": 2.097, "bond_order": 0.51, "charge": -0.91, "hydrogen_bonds_accepted": 1, "angle_from_the_leaving_atom": 88}, {"atoms": "Sc6–O12", "group": "OH₂", "length_ang": 2.286, "bond_order": 0.27, "charge": -0.76, "hydrogen_bonds_accepted": 0, "angle_from_the_leaving_atom": 93}, {"atoms": "Sc6–O13", "group": "OH₂", "length_ang": 2.326, "bond_order": 0.25, "charge": -0.71, "hydrogen_bonds_accepted": 0, "angle_from_the_leaving_atom": 171}]}, {"point": "saddle 1", "what": "Between the two ends of its descents, Sc6–N5 breaks and H27 moves from O12 to N5.", "unstable_mode_per_cm": "148i", "that_mode_mostly_changes": ["N5–Sc6", "N5–H27"], "free_energy_at_25_C_kJ_per_mol": {"ωB97M-V": -37.9, "PBE0-D3(BJ)": -23.0, "r²SCAN-D4": -43.1, "LC-ωPBE-D3(BJ)": -25.0, "ωB97M-V in C-PCM": -60.6}, "energy_without_thermal_terms_by_ωB97M-V_kJ_per_mol": -132.0, "centre": "Sc6", "centre's_charge": 1.35, "centre's_neighbours": [{"atoms": "Sc6–N5", "group": "NH₂(Sc), which leaves", "length_ang": 2.847, "bond_order": 0.14, "charge": -1.02, "hydrogen_bonds_accepted": 1}, {"atoms": "Sc6–O7", "group": "OH", "length_ang": 2.031, "bond_order": 0.61, "charge": -0.91, "hydrogen_bonds_accepted": 1, "angle_from_the_leaving_atom": 81}, {"atoms": "Sc6–O8", "group": "OH", "length_ang": 2.072, "bond_order": 0.53, "charge": -0.91, "hydrogen_bonds_accepted": 1, "angle_from_the_leaving_atom": 79}, {"atoms": "Sc6–O9", "group": "OH", "length_ang": 1.965, "bond_order": 0.8, "charge": -0.91, "hydrogen_bonds_accepted": 0, "angle_from_the_leaving_atom": 159}, {"atoms": "Sc6–O12", "group": "OH₂", "length_ang": 2.224, "bond_order": 0.31, "charge": -0.76, "hydrogen_bonds_accepted": 0, "angle_from_the_leaving_atom": 61}, {"atoms": "Sc6–O13", "group": "OH₂", "length_ang": 2.192, "bond_order": 0.34, "charge": -0.75, "hydrogen_bonds_accepted": 0, "angle_from_the_leaving_atom": 102}], "other_changing_bonds": [{"atoms": "N5–H27", "length_ang": 1.624, "bond_order": 0.2}, {"atoms": "O12–H27", "length_ang": 1.039, "bond_order": 0.63}]}, {"point": "the products' complex", "molecules": "ScH₁₀NO₅ + ScH₆O₅⁻", "free_energy_at_25_C_kJ_per_mol": {"ωB97M-V": -150.2, "PBE0-D3(BJ)": -124.6, "r²SCAN-D4": -146.6, "LC-ωPBE-D3(BJ)": -135.4, "ωB97M-V in C-PCM": -174.4}, "energy_without_thermal_terms_by_ωB97M-V_kJ_per_mol": -231.4, "centre": "Sc6", "centre's_charge": 1.36, "centre's_neighbours": [{"atoms": "Sc6–N5", "group": "NH₃(Sc), which leaves", "length_ang": 6.071, "bond_order": 0, "charge": -0.82, "hydrogen_bonds_accepted": 0}, {"atoms": "Sc6–O7", "group": "OH", "length_ang": 2.046, "bond_order": 0.56, "charge": -0.91, "hydrogen_bonds_accepted": 1}, {"atoms": "Sc6–O8", "group": "OH", "length_ang": 2.054, "bond_order": 0.54, "charge": -0.92, "hydrogen_bonds_accepted": 1}, {"atoms": "Sc6–O9", "group": "OH", "length_ang": 2.017, "bond_order": 0.69, "charge": -0.97, "hydrogen_bonds_accepted": 0}, {"atoms": "Sc6–O11", "group": "OH", "length_ang": 2.012, "bond_order": 0.69, "charge": -0.97, "hydrogen_bonds_accepted": 0}, {"atoms": "Sc6–O12", "group": "OH₂", "length_ang": 2.255, "bond_order": 0.29, "charge": -0.77, "hydrogen_bonds_accepted": 0}]}], "barrier": {"at_25_C_kJ_per_mol": {"ωB97M-V": 44.0, "PBE0-D3(BJ)": 34.9, "r²SCAN-D4": 33.9, "LC-ωPBE-D3(BJ)": 39.9, "ωB97M-V in C-PCM": 46.0}, "range_over_the_methods_kJ_per_mol": 12.1, "that_range_as_percent_of_ωB97M-V's_barrier": 27, "by_ωB97M-V_it_runs": "from the reactants' complex to saddle 1", "its_parts_by_ωB97M-V_kJ_per_mol": {"energy_in_a_vacuum": 61.2, "the_continuum": -13.1, "zero_point_energy": -6.0, "thermal_enthalpy": -2.7, "minus_T_times_entropy": 4.6}, "the_same_rise_by_the_structures'_B3LYP-D4_kJ_per_mol": 38.7}, "rates": [{"celsius": 25, "barrier_by_ωB97M-V_kJ_per_mol": 44.0, "log10_of_the_rate_per_second_with_1_mol_per_L_of_etchant": {"ωB97M-V": 5.1, "PBE0-D3(BJ)": 6.7, "r²SCAN-D4": 6.9, "LC-ωPBE-D3(BJ)": 5.8, "ωB97M-V in C-PCM": 4.7}}, {"celsius": 80, "barrier_by_ωB97M-V_kJ_per_mol": 45.0, "log10_of_the_rate_per_second_with_1_mol_per_L_of_etchant": {"ωB97M-V": 6.2, "PBE0-D3(BJ)": 7.6, "r²SCAN-D4": 7.7, "LC-ωPBE-D3(BJ)": 6.8, "ωB97M-V in C-PCM": 5.9}}], "net_reaction": {"about": "That bond's reaction with the neutral reagent, between separate molecules in the continuum with no explicit water, each at 1 mol/L but for water, which is pure. The form of [OH][Sc]([OH])(<-[OH2])[NH][Sc]([OH])([OH])<-[OH2] that is used has NH₂(Sc)(Sc) and OH(Sc) in place of the named form's NH(Sc)(Sc) and OH₂(Sc), since none was found that is clearly lower by ωB97M-V. The form of [NH2][Sc]([OH])([OH])<-[OH2] that is used has NH₃(Sc) and OH(Sc) in place of the named form's NH₂(Sc) and OH₂(Sc), since none was found that is clearly lower by ωB97M-V. Against eight measured equilibria, ωB97M-V's net reactions are 28 kJ/mol (109%) too favourable for the four in which HF replaces a borate's OH, and 6 (47%) off on average for the rest.", "smiles": "O + [OH][Sc]([OH])(<-[OH2])[NH][Sc]([OH])([OH])<-[OH2] >> [NH2][Sc]([OH])([OH])<-[OH2] + [OH][Sc]([OH])([OH])<-[OH2]", "free_energy_at_25_C_kJ_per_mol": {"ωB97M-V": -48.1, "PBE0-D3(BJ)": -40.7, "r²SCAN-D4": -45.8, "LC-ωPBE-D3(BJ)": -44.9, "CCSD(T)": -46.0, "ωB97M-V in C-PCM": -45.6}, "energy_without_thermal_terms_by_ωB97M-V_kJ_per_mol": -24.0}, "starts_in_the_search": 11005, "series": ["M(OH)₂(H₂O)–NHM(OH)₂(H₂O), in which what changes is the element M", "Sc(OH)₂(H₂O)–NHSc(OH)₂(H₂O) with each etchant"], "structures_ang": {"the separate cluster": ["O 0.676 -2.477 -1.333", "Sc -0.095 -1.773 0.285", "O -0.111 -2.988 1.796", "O -2.043 -0.980 -0.039", "N 0.978 0.025 0.777", "Sc 0.235 1.814 -0.232", "O 0.861 1.651 -2.075", "O -1.761 1.523 -0.193", "O 0.796 3.400 0.752", "H 1.103 -3.301 -1.598", "H 0.309 -3.852 1.901", "H -2.039 0.060 -0.121", "H -2.617 -1.335 -0.735", "H 1.970 -0.083 0.538", "H 1.646 2.041 -2.483", "H -2.345 2.032 0.388", "H 0.958 0.181 1.791", "H 1.479 4.062 0.579"], "the reactants' complex": ["O 2.976 -0.213 -0.114", "Sc 1.557 0.069 -1.540", "O 1.321 2.053 -1.104", "O -0.301 0.365 -2.808", "N 0.172 -1.341 -0.604", "Sc -1.389 -0.412 0.682", "O -0.436 -1.044 2.411", "O -2.793 -1.841 0.644", "O -2.106 0.569 -1.027", "O 2.539 -0.485 -3.182", "O 1.918 0.221 2.374", "O -0.162 1.487 1.017", "O -2.836 0.860 1.986", "H -0.471 -1.983 2.636", "H 2.083 2.521 -0.736", "H -0.293 1.153 -3.371", "H -1.096 0.480 -2.154", "H 0.679 -2.032 -0.045", "H 3.497 -1.028 -0.109", "H -2.900 -2.466 1.374", "H -2.998 0.353 -1.333", "H 1.122 -0.378 2.439", "H 3.492 -0.649 -3.170", "H -0.317 -1.878 -1.326", "H 2.326 0.021 1.489", "H 0.321 1.814 0.196", "H 0.581 1.245 1.618", "H -2.706 1.820 1.937", "H -3.781 0.719 1.818"], "saddle 1": ["O -2.349 -0.666 1.965", "Sc -0.727 -1.484 1.067", "O 0.612 -0.575 2.324", "O 1.078 -2.303 -0.017", "N -1.078 -0.581 -0.888", "Sc 1.133 1.206 -1.031", "O -0.153 2.361 0.035", "O 1.997 -0.568 -1.661", "O 2.399 2.493 -1.810", "O -1.217 -3.406 1.344", "O -2.604 1.915 1.092", "O -0.336 1.171 -2.700", "O 2.161 0.795 0.860", "H 0.236 3.018 0.629", "H 0.268 -0.073 3.076", "H 1.803 -2.657 0.518", "H 1.498 -1.648 -0.690", "H -1.068 -1.385 -1.527", "H -3.215 -1.088 1.879", "H 1.839 -0.866 -2.567", "H 2.274 3.447 -1.707", "H -2.539 0.983 1.423", "H -1.974 -3.620 1.906", "H -2.059 -0.287 -0.846", "H -1.713 2.086 0.685", "H -0.040 0.755 -3.525", "H -0.779 0.425 -2.127", "H 2.991 0.302 0.781", "H 1.562 0.253 1.512"], "the products' complex": ["O -0.357 -3.276 -1.656", "Sc -0.589 -1.280 -1.484", "O -1.123 -0.880 -3.379", "O -0.216 -1.640 0.707", "N -2.864 -1.589 -0.899", "Sc 1.421 1.837 1.702", "O 0.581 0.108 2.402", "O 0.640 2.505 -0.078", "O 0.396 3.103 2.891", "O 1.366 -0.629 -1.602", "O 3.227 2.396 2.390", "O 2.590 0.491 0.322", "O -1.129 0.794 -0.835", "H -0.051 0.181 3.132", "H -1.196 -1.576 -4.046", "H 0.183 -2.485 0.956", "H 0.105 -0.946 1.391", "H -3.470 -0.815 -1.182", "H -0.756 -3.750 -2.397", "H 0.203 3.368 -0.059", "H -0.568 3.172 2.849", "H -3.000 -1.713 0.107", "H 1.668 -0.258 -2.443", "H -3.240 -2.427 -1.347", "H 3.269 3.000 3.144", "H 3.151 -0.183 0.734", "H 2.105 0.025 -0.463", "H -0.425 1.480 -0.542", "H -1.923 0.986 -0.316"]}, "run_times": ["search by a learned potential (OrbMol-v2) plus a model of solvation (29 atoms): 691 s on 32 vCPUs (AMD EPYC).", "convergence of saddles, with the descents to their ends, by B3LYP-D4 in C-PCM water, in PySCF (29 atoms): 828 s on 16 vCPUs (AMD EPYC).", "relaxation of the lowest candidates by B3LYP-D4 in C-PCM water, in PySCF, 3 runs (29 atoms): 578 to 706 s each on 16 vCPUs (AMD EPYC, Intel Xeon).", "search by a learned potential (OrbMol-v2) plus a model of solvation, 10 runs (11 to 29 atoms): 44 to 807 s each on 16 vCPUs (AMD EPYC, Intel Xeon).", "vibrations by B3LYP-D4 in C-PCM water, in PySCF, 3 runs (29 atoms): 929 to 1,138 s each on 32 vCPUs (AMD EPYC, Intel Xeon).", "def2-TZVPD single points in PySCF, in four functionals in SMD water, and in ωB97M-V also in C-PCM and a vacuum, 4 runs (29 atoms): 979 to 1,149 s each on 8 vCPUs (AMD EPYC, Intel Xeon).", "relaxation of the lowest candidates by B3LYP-D4 in C-PCM water, in PySCF (18 atoms): 319 s on 8 vCPUs (AMD EPYC).", "vibrations by B3LYP-D4 in C-PCM water, in PySCF (18 atoms): 409 s on 16 vCPUs (AMD EPYC).", "relaxation of the lowest candidates by B3LYP-D4 in C-PCM water, in PySCF, 4 runs (3 to 11 atoms): 17 to 139 s each on 4 vCPUs (AMD EPYC).", "vibrations by B3LYP-D4 in C-PCM water, in PySCF, 4 runs (3 to 11 atoms): 7 to 174 s each on 4 vCPUs (AMD EPYC).", "search by a learned potential (OrbMol-v2) plus a model of solvation, 2 runs (3 to 10 atoms): 10 to 258 s each on 4 vCPUs (AMD EPYC).", "def2-TZVPD single points in PySCF, in four functionals in SMD water, and in ωB97M-V also in C-PCM and a vacuum, 5 runs (3 to 18 atoms): 18 to 588 s each on 4 vCPUs (AMD EPYC)."]}